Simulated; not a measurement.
{"formula": "La3CoZn", "space_group": "C2/m", "property": "magnetic ground state among collinear orders", "method": {"name": "r²SCAN", "program": "dft", "known_error": "On metals of V to Ni other than oxides and halides in our tests, it told rightly whether a magnet has a net moment or is an antiferromagnet in 82 of 96, made strong magnets' net moments 14% too large on average, and gave moments to 13 of 22 that have no magnetic order. Its competing phases and elements may have used any of our builds. Put on one zero, their energies agreed within 0.13 meV per atom in nine of ten, but about one magnetic run in fifty ended in another state."}, "notes": ["r²SCAN puts the magnetic metals Cr, Fe and Co too low in energy beside many of their compounds, so one that has been made can seem unstable, most of all where that element is among its competing phases."], "values": {"magnetic_order": "none", "kind_of_order_is_decided_in_this_method": true, "net_moment_μB_per_formula_unit": 0.0}, "structure": {"cell": {"a": 11.533, "b": 5.323, "c": 9.43, "beta": 112.7}, "sites": [["La", "4i", 0.115, 0, 0.2665], ["La", "4i", 0.1563, 0, 0.649], ["La", "4i", 0.3749, 0, 0.0765], ["Co", "4i", 0.0921, 0, 0.9397], ["Zn", "4i", 0.4161, 0, 0.5532]], "relaxed_in": "r²SCAN", "starting_structure": "a calculated one from the Alexandria database"}, "ground_state": {"method": "r²SCAN", "program": "dft", "energy_above_hull_meV_per_atom": 57}, "notes_on_the_results": {"notes": ["No lower state came from starting with parallel or opposed spins."]}}